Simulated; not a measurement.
{"formula": "SrAg2F8", "space_group": "I422", "property": "vacancy", "of": {"defect": "Ag vacancy", "charge": 0}, "method": {"name": "r²SCAN supercell, relaxed in a fixed cell", "program": "dft", "known_error": "In 25 pure metals the vacancy's energy was 0.3 eV from the measured one on average and up to 1.1 eV off, and five vacancies other than O's in compounds with a gap were 0.2 to 1.1 eV too low; no alloy or metallic compound was checked, and of magnetic compounds only two oxides, whose O vacancies were 0.3 and 0.9 eV too high."}, "notes": ["It is in a supercell of 66 atoms that repeats every 10.5 Å.", "In the compound the chemical potential of Ag is at most its element's, and wherever it is lower, the vacancy costs less by as much.", "Only the neutral defect was calculated, though in a crystal with a gap a charged one may cost less.", "The remaining notes are on the crystal's structure and ground state.", "In our tests on oxides and fluorides of Cu or Ag that is beyond divalent, the gap in r²SCAN was typically 45 to 65% narrower than HSE06's, which may itself be too wide."], "structure": {"cell": {"a": 5.582, "c": 11.26}, "sites": [["Ag", "4d", 0, 0.5, 0.25], ["Sr", "2a", 0, 0, 0], ["F", "16k", 0.1703, 0.3194, 0.8684]], "relaxed_in": "r²SCAN", "starting_structure": "a calculated one, made by putting other elements into a structure from the Materials Project or the Crystallography Open Database and relaxing it with the learned potential PET-OMat"}, "values": {"formation_energy_with_its_atom_put_in_its_element_eV": 6.36, "the_same_with_no_atom_moved_eV": 7.98, "element_as": "fcc Ag (space group Fm-3m)", "change_of_net_moment_muB": 1.0}, "ground_state": {"method": "r²SCAN", "program": "dft", "energy_above_hull_meV_per_atom": 0, "magnetic_order": "none"}, "notes_on_the_results": {"notes": ["Relaxing moves the nearest atoms: 4 F by between 0.45 Å inwards and 0.23 Å outwards. That counts only the distance from the site, and the whole move is up to 1.48 Å. The distances that shorten by 0.4 Å or more, to under 3.6 Å, are 1 F–Sr from 4.19 to 2.55 Å, 1 F–F from 2.77 to 1.40 Å, 1 Ag–F from 2.89 to 2.49 Å, 1 F–Sr from 4.19 to 3.43 Å, 1 F–F from 2.77 to 2.01 Å, 3 F–F from 3.56 to 2.88 Å and 6 more, which may include new bonds.", "The crystal's gap in r²SCAN is 1.98 eV, and the vacancy leaves no level deep in it, and no free electrons or holes. Its filled levels lie up to about 0.1 eV above the valence band.", "A learned potential (PET-OMat) gave DFT its first guess. It also pushed the atoms around this vacancy to look for other minima, and the lowest that it reached in that way led DFT to the form that counts. Such a search can miss a still lower one. Also relaxed: the same site from its first guess, 0.07 eV higher (its largest move is F's 1.78 Å, its shortest new contact is F–F at 1.40 Å and its highest filled level lies about 0.4 eV above the valence band)."]}, "run_times": {"this_property": ["The learned potential PET-OMat, relaxations of a supercell with a vacancy (65 atoms, 1 defect position): 2.0 min on 16 vCPUs (AMD EPYC).", "r²SCAN relaxation in a fixed cell, 7 runs (8 k-points): from 39 s (66 atoms, 6 steps) to 1.9 min (65 atoms, 24 steps) on 16 vCPUs (AMD EPYC), summing to 9.1 min.", "r²SCAN single point, 9 runs (65 atoms, spin-polarised): from 23 s to 1.9 min (both of those: 8 k-points) on 16 vCPUs, summing to 9.9 min.", "r²SCAN single point, 2 runs (11 atoms): 11 s (48 k-points) and 22 s (162 k-points) on 4 vCPUs (Intel Xeon).", "Together these used 5.6 vCPU-hours.", "Its runs, timed or not, include those on the perfect crystal, but not any shared ones behind its element's energy."]}}